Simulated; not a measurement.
{"defect": "F in place of N", "passivant": "H", "place": "4.7 Å into the GaN from interface 1, the Ga face, (0001), of GaN under Al₂O₃", "stack": "Al₂O₃ on GaN(0001)", "series": ["H beside an impurity on one N site of GaN (at N93) in a stack of Al₂O₃ on GaN(0001), by the impurity", "H beside F on the N site of GaN in a stack of Al₂O₃ on GaN(0001), by its depth at interface 1, the Ga face, (0001), of GaN under Al₂O₃"], "model": "The clean cell has 285 atoms and is 11.5 × 11.5 Å in the plane. It repeats 13 Å of GaN and 11 Å of amorphous Al₂O₃, with no vacuum. The cell is a periodic stack of 13 Å of GaN(0001), at its own r²SCAN lattice in the plane, and 11 Å of amorphous Al₂O₃, of about 3.2 g/cm³. The channel's two faces have 14 Ga–O, 12 N–Al, 3 N–H and 1 Ga–H bonds. The film has just enough oxygen to close every shell. The learned potentials NEP89 and PET-MAD melted the film and cooled it over about 110 ps, with restraints that kept the faces' chosen bonds, the layers and a small dipole, and hindered its crystallising. It was chosen from several such quenches for a clean gap and a weak field in the channel, in r²SCAN. r²SCAN made and undid 24 defects in it, to let it settle, and relaxed its atoms and its period. A real interface has many local structures, and this is only one model. The disorder of so small a cell leaves a built-in field of about 0.9 V/nm in the film, in HSE06, which shifts its levels with depth. The Al₂O₃ has partly ordered, following the crystal, with its O in five planes, so it is no true glass, though its band edges are taken as the glass's.", "method": "Plane-wave PAW DFT in our DFT code, with waves that fade out about a cutoff of 510 eV and end at 561, the one k-point (¼, ¼, ¼) and 0.01 eV of Gaussian smearing. The meta-GGA r²SCAN and the screened hybrid HSE06 each relaxed all the atoms, at a fixed lattice. The learned potential PET-MAD, which knows no charge, relaxed 48 starts of the bare defect and 82 with the passivant, and proposed their forms. Rough neutral single points, and then the relaxed states' orbitals, suggested which charges could be stable with the Fermi level between about -0.2 and 3.5 eV on HSE06's scale below. No charge past ±4 was tried, nor past ±2 in a cell that differs from the clean one only by an O atom or an added H. r²SCAN relaxed the likeliest forms, and any that were built by rule, with the charge +2, +1 or 0 when bare and +3, +2, +1 or 0 with the passivant. In each charge that the bare defect or the passivated one held, it also relaxed any new form among the lowest two that another learned potential found from those forms and 32 or more distortions. For the bare and the passivated defect that search had two rounds, whose starts and forms are counted together, repeats included. The second had more and other distortions, and handed up to twice as many forms to r²SCAN. HSE06 relaxed the lowest of them, and further starts. Each charge's lowest state was then solved again with a free spin and a search for lower electronic states. A charge counts only if it stays at the defect, and its periodic images are removed by this study's own solution of Komsa and Pasquarello's model for layered dielectrics. The single points are only of the charges that HSE06 holds. So small a cell can't show a shallow level. A layer's band edges are calculated apart, in the same functional on a k-mesh, and lined up by the potential at its inner atoms. They are the bulk material's, and lack a thin layer's confinement, though a monolayer's are those of the lone sheet. A crystal's have r²SCAN's shift from spin–orbit coupling, which nothing else has, and a glass's lie in the tails of its bands. No energy has vibrations or temperature.", "known_errors": "Against 10 measured activation energies of H₂'s reaction with dangling bonds and of the H's loss, with zero-point terms, HSE06 was 0.35 eV off on average (16% of their size). That missed our marks, but beat predicting no change between like cases. The others' mean misses were: HISS 0.36 eV (17%), r²SCAN 0.39 eV (18%). At the Si and Ge of a channel, its barriers counted from H₂ in the gas were on average 0.33 eV too low (21%), and its energies to free an H atom 0.48 eV too high (18%). Some of the measured barriers count from H₂ dissolved in the oxide, which could move that first error by 0.1 eV (6%) either way. Those are all in Si, SiGe, SiC or SiO₂, and no other material's, passivant's or step's energy was checked. r²SCAN's anharmonic X–H stretches were on average 2.6% from 12 measured ones, some of them on free surfaces. That failed our check, as it did no better between like cases than predicting no change. Against 10 measured levels of dangling bonds at Si and SiC under SiO₂, HSE06 was 0.58 eV off on average (28% of the gap). That failed our check, as it did no better between like cases than predicting no change. On Si its +1/0 levels were on average 0.31 eV too low (28%), and its 0/−1 levels 0.13 eV too high (12%). On SiC those of a C adatom over a second-layer C, which may not be the measured centre, were 2.01 eV too high (62%). On the hollow site, which was tried afterwards, its +1/0 level was 0.43 eV too low (13%), and its 0/−1 level 0.92 eV too high (28%). Against 46 measured levels of main-group defects in bulk crystals, placed in the middle of such stacks' channels, HSE06 gave a value for 43, and was 0.13 eV off on average (7% of the gap). That missed our marks, but beat predicting no change between like cases. Against 24 measured levels of transition metals placed likewise, HSE06 was 0.18 eV off on average (13% of the gap). That passed our check. Against 9 measured levels in insulators, which are less surely assigned, HSE06 gave a value for 7, and was 0.54 eV off on average (8% of the insulator's calculated gap), mostly too low. That missed our marks, but beat predicting no change between like cases. Against 36 measured valence offsets at insulators, HSE06 was 0.73 eV off on average (36% of their size), mostly too low. That missed our marks, but beat predicting no change between like cases. HSE06's isotropic hyperfine couplings were a median of 22% from 9 measured ones. That missed our marks, but beat predicting no change between like cases. This stack's HSE06 barrier for holes from GaN into amorphous Al₂O₃, at its (0001) face, is 0.65 eV (60%) under the median of 5 laboratories' measurements, which span 1.4 eV. This stack's HSE06 barrier for holes from GaN into amorphous Al₂O₃, at its (000-1) face, is 0.56 eV (28%) under one laboratory's measurement. This stack's HSE06 barrier for electrons from GaN into amorphous Al₂O₃, at its (0001) face, is 0.40 eV (18%) under one laboratory's measurement. A 4×4 k-mesh moved r²SCAN's formation energies of seven defects by up to 0.03 eV (about 1%) in a stack on Si that is 12 Å wide, and a Si vacancy's by 0.18 eV (about 5%) in one of 11 Å. The search for forms had one round unless the method says two, and it can miss a lower one, above all in a glass. After one round, a harder search put some charge over 0.1 eV lower in r²SCAN in 18 of 70 random defects, by 0.55 eV on average (19% of those formation energies) and up to 1.3. After two, a third round did so in 8 of 50 others, by 0.47 eV on average (23% of those formation energies) and up to 1.0. A state with fewer than two unpaired electrons had our DFT code's light search for lower electronic states, and its standard one lowered none of 180 such states. In 139 defects, VASP's r²SCAN levels on the same structures differed by 0.02 eV on average (0.8% of the first layer's HSE06 gap). In 73 cases drawn at random, a wider search from another seed found a passivated form over 0.1 eV lower in r²SCAN for 21, by up to 3.44 eV (74% of its binding energy). In 69 cases, VASP's r²SCAN binding energy on the same structures differed by 0.03 eV on average (0.5%).", "notes": ["The lone interstitial: In HSE06's charge +1 it brings the new bonds N14–Ga59 and N74–H286. In HSE06's charge −1 it brings the new bonds Ga46–H286, Ga48–H286 and Ga58–H286.", "With the passivant: In charge +3 it lies 2.6 Å into the GaN from interface 1, the Ga face, (0001), of GaN under Al₂O₃.", "With the passivant: In charge +2 it lies 2.6 Å into the GaN from interface 1, the Ga face, (0001), of GaN under Al₂O₃."], "conventions": "Edges, levels and orbitals count from each functional's own valence edge of GaN, where that layer comes nearest to the bare defect, though a lone interstitial inside that layer counts from the edge at its own place. A built-in field makes that edge vary with depth, which moves any energy that changes the charge. A binding energy is what it takes to remove the passivant, and a reaction energy is negative where passivation gives energy off. An energy at an edge or at mid-gap has the Fermi level there in GaN, and each defect in its lowest held charge. Atoms keep their numbers in the clean stack, added ones follow those, and z runs across the layers. Each near atom is at its periodic image nearest the defect, so a bond may cross the cell's edge. An IAO charge is an atom's charge in our DFT code's intrinsic atomic orbitals.", "band_edges_eV": {"HSE06": {"GaN": {"valence": 0.0, "conduction": 3.21}, "amorphous Al₂O₃": {"valence": -0.38, "conduction": 5.05}}, "HISS": {"GaN": {"valence": 0.0, "conduction": 4.06}, "amorphous Al₂O₃": {"valence": -0.63, "conduction": 5.88}}, "TASK": {"GaN": {"valence": 0.0, "conduction": 3.11}, "amorphous Al₂O₃": {"valence": -0.22, "conduction": 5.89}}, "r²SCAN": {"GaN": {"valence": 0.0, "conduction": 2.36}, "amorphous Al₂O₃": {"valence": -0.12, "conduction": 4.25}}, "G₀W₀ from HSE06, in the bulk crystal, on HSE06's scale, with no like correction to the defect's levels": {"known_error": "G₀W₀'s edges aren't shown to be better than the hybrids'. It has no vertex terms or vibrations, its gap of Si is 1.41 eV, or 26% over the 1.12 measured at room temperature, and a start from r²SCAN made seven crystals' gaps 6 to 15% narrower.", "GaN": {"valence": -0.8, "conduction": 3.11}}}, "binding_energy_eV": {"against a free H atom": {"with both in charge +2": {"HSE06": 0.09, "HISS": 0.05, "r²SCAN": 0.16}, "with both in charge +1": {"HSE06": 2.68, "HISS": 2.81, "r²SCAN": 2.75}, "at the valence edge": {"HSE06": 2.67, "HISS": 3.1, "r²SCAN": 2.13}, "at mid-gap": {"HSE06": 1.51, "HISS": 1.57, "r²SCAN": 1.77}, "at the conduction edge": {"HSE06": 1.87, "HISS": 1.65, "r²SCAN": 2.23}}, "against interstitial H, as found at one place 5.1 Å into the GaN": {"at the valence edge, where HSE06 gives that the charge +1": {"HSE06": -0.39, "r²SCAN": -0.4}, "at mid-gap, where HSE06 gives that the charge +1": {"HSE06": 0.06, "r²SCAN": 0.43}, "at the conduction edge, where HSE06 gives that the charge −1": {"HSE06": 1.34, "r²SCAN": 1.84}}}, "reaction_energy_at_mid-gap_eV": {"exchanging atoms with H₂ molecules": {"HSE06": 0.75, "HISS": 0.69, "r²SCAN": 0.56}}, "effect on the gap of GaN": {"bare, it has a deep level in the gap; with the passivant, it has a deep level in the gap": ["HSE06", "HISS", "TASK", "r²SCAN"]}, "lowest_held_charges_as_the_Fermi_level_rises_through_that_gap": {"bare": {"HSE06": ["+2", "0"], "HISS": ["+2", "0"], "TASK": ["+2", "0"], "r²SCAN": ["+2", "0"]}, "passivated": {"HSE06": ["+3", "+1"], "HISS": ["+3", "+1"], "TASK": ["+3", "+1"], "r²SCAN": ["+3", "+1"]}}, "charge_transition_levels_eV": {"bare": {"+2/+1, which are never the lowest together in HSE06": {"HSE06": 2.77, "HISS": 3.27, "TASK": 2.58, "r²SCAN": 2.16}, "+2/0": {"HSE06": 2.59, "HISS": 3.08, "TASK": 2.34, "r²SCAN": 2.0}, "+1/0, which are never the lowest together in HSE06": {"HSE06": 2.41, "HISS": 2.9, "TASK": 2.11, "r²SCAN": 1.84}}, "passivated": {"+3/+2, which are never the lowest together in HSE06": {"HSE06": 2.59, "HISS": 3.06, "TASK": 2.37, "r²SCAN": 1.96}, "+3/+1": {"HSE06": 1.38, "HISS": 1.78, "TASK": 0.89, "r²SCAN": 0.77}, "+2/+1, which are never the lowest together in HSE06": {"HSE06": 0.18, "HISS": 0.51, "TASK": -0.58, "r²SCAN": -0.43}}}, "agreement_of_the_functionals": {"spread_of_the_binding_energy_at_mid-gap": "0.26 eV, or 17% of HSE06's binding energy", "all_give_the_reaction_with_the_elements_one_sign": true}, "bare_at_mid-gap_in_HSE06": [{"charge": "+2", "net_spin_moment_mu_B": 0, "atoms": [{"atom": "F286", "bonds_angstrom": {"Ga109": 2.181, "Ga108": 2.188}, "bond_angles_degrees": [112.0], "iao_charge": -0.45}], "new_bonds_angstrom": {"Ga108–F286": 2.19, "Ga109–F286": 2.18}, "largest_move_of_a_host_atom_angstrom": {"within 5 Å": 0.37, "beyond": 0.08}, "included_correction_for_periodic_images_eV": 0.43}], "passivated_in_HSE06": [{"charge": "+3", "net_spin_moment_mu_B": 0, "atoms": [{"atom": "F286", "bonds_angstrom": {"Ga109": 2.167, "Ga108": 2.173}, "bond_angles_degrees": [113.1], "iao_charge": -0.45}, {"atom": "H287", "bonds_angstrom": {"N122": 1.005}, "iao_charge": 0.26}, {"atom": "N122", "bonds_angstrom": {"H287": 1.005, "Ga137": 1.938, "Ga143": 1.967, "Ga107": 1.971}, "bond_angles_degrees": [98.1, 102.5, 107.3, 114.4, 114.6, 117.0], "iao_charge": -0.79, "iao_charge_in_the_clean_stack": -0.86}, {"atom": "Ga140", "bonds_angstrom": {"O155": 1.785, "N126": 1.89, "N127": 1.901}, "bond_angles_degrees": [106.9, 114.2, 134.5], "iao_charge": 0.97, "iao_charge_in_the_clean_stack": 0.93}], "new_bonds_angstrom": {"Ga108–F286": 2.17, "Ga109–F286": 2.17, "N122–H287": 1.0}, "broken_bonds_angstrom": {"N122–Ga140": 3.0}, "largest_move_of_a_host_atom_angstrom": {"within 5 Å": 0.84, "beyond": 0.1}, "included_correction_for_periodic_images_eV": 0.87}, {"charge": "+2", "net_spin_moment_mu_B": 1, "atoms": [{"atom": "F286", "bonds_angstrom": {"Ga78": 2.05, "Ga108": 2.079, "Ga109": 2.092}, "bond_angles_degrees": [115.5, 120.7, 120.9], "iao_charge": -0.43}, {"atom": "H287", "bonds_angstrom": {"N122": 1.011}, "iao_charge": 0.26}, {"atom": "Ga118", "bonds_angstrom": {"N104": 1.93, "N103": 1.944, "N133": 1.961}, "bond_angles_degrees": [111.3, 112.8, 113.5], "iao_charge": 0.66, "iao_charge_in_the_clean_stack": 0.85}, {"atom": "N122", "bonds_angstrom": {"H287": 1.011, "Ga137": 1.946, "Ga143": 1.972, "Ga107": 1.991}, "bond_angles_degrees": [94.0, 94.4, 113.1, 115.1, 116.4, 121.3], "iao_charge": -0.81, "iao_charge_in_the_clean_stack": -0.86}, {"atom": "Ga140", "bonds_angstrom": {"O155": 1.787, "N126": 1.865, "N127": 1.876}, "bond_angles_degrees": [106.7, 118.8, 134.1], "iao_charge": 0.98, "iao_charge_in_the_clean_stack": 0.93}], "new_bonds_angstrom": {"Ga78–F286": 2.05, "Ga108–F286": 2.08, "Ga109–F286": 2.09, "N122–H287": 1.01}, "broken_bonds_angstrom": {"N122–Ga140": 2.84}, "largest_move_of_a_host_atom_angstrom": {"within 5 Å": 0.69, "beyond": 0.1}, "hirshfeld_spins": {"Ga118": 0.3, "F286": 0.08, "N133": 0.08, "Ga109": 0.05}, "hyperfine_couplings_MHz": [{"atom": "Ga118", "isotope": "Ga-69", "isotropic": 1559.6, "principal_values": [1479.7, 1481.4, 1717.8]}, {"atom": "F286", "isotope": "F-19", "isotropic": 1419.6, "principal_values": [1330.8, 1332.9, 1595.0]}, {"atom": "Ga109", "isotope": "Ga-69", "isotropic": 64.9, "principal_values": [54.6, 55.6, 84.5]}, {"atom": "Ga108", "isotope": "Ga-69", "isotropic": 63.7, "principal_values": [54.0, 55.1, 82.1]}], "localised_orbitals": [{"eV": 1.57, "spin": "up", "filling": 1.0, "share_on_the_near_atoms": 0.51, "largest_shares": {"Ga118": 0.28, "F286": 0.12, "N133": 0.09, "N103": 0.06}}, {"eV": 2.9, "spin": "down", "filling": 0.0, "share_on_the_near_atoms": 0.42, "largest_shares": {"Ga118": 0.16, "F286": 0.1, "N133": 0.05, "Ga109": 0.04}}], "included_correction_for_periodic_images_eV": 0.4}, {"charge": "+1", "net_spin_moment_mu_B": 0, "atoms": [{"atom": "F286", "bonds_angstrom": {"Ga78": 1.934, "Ga108": 1.937}, "bond_angles_degrees": [138.5], "iao_charge": -0.47}, {"atom": "H287", "bonds_angstrom": {"Ga118": 1.678, "Ga109": 1.74}, "bond_angles_degrees": [169.8], "iao_charge": -0.17}], "new_bonds_angstrom": {"Ga78–F286": 1.93, "Ga108–F286": 1.94, "Ga109–H287": 1.74, "Ga118–H287": 1.68}, "largest_move_of_a_host_atom_angstrom": {"within 5 Å": 0.38, "beyond": 0.05}, "included_correction_for_periodic_images_eV": 0.11, "near_atoms_angstrom": {"H287": [-0.62, 0.45, 0.64], "F286": [0.62, -0.45, -0.64], "Ga109": [0.5, 1.78, 0.59], "Ga118": [-1.9, -0.64, 0.62], "Ga108": [1.67, -1.65, 0.46], "Ga78": [0.16, -0.22, -2.5], "Ga138": [0.06, -0.2, 2.9], "N94": [-0.81, 2.93, -0.18], "N124": [0.58, 1.63, 2.52], "N97": [2.24, 2.1, -0.2], "N104": [-3.07, 0.62, -0.2], "N133": [-1.79, -0.71, 2.55], "N64": [0.54, 1.62, -2.81], "N73": [-1.65, -0.68, -2.79], "N96": [3.27, -0.95, -0.26], "N92": [1.0, -3.28, -0.2], "Ga119": [-2.56, 2.37, 0.48], "N63": [1.49, -1.52, -2.9], "Ga81": [3.22, -0.96, -2.22]}}], "hydrogen's_vibrations_in_r²SCAN": {"charge": "+1", "harmonic_modes_of_its_H_with_all_other_atoms_held_per_cm": [794, 1032, 1725], "their_zero_point_energy_eV": {"H": 0.22, "D": 0.156}}, "higher_forms_with_the_passivant": {"charge +3": {"r²SCAN": [{"eV_higher": 0.29, "net_spin_moment_mu_B": 0, "new_bonds_angstrom": {"Ga108–F286": 2.11, "Ga109–F286": 2.19, "N123–H287": 1.01}, "broken_bonds_angstrom": {"N123–Ga137": 2.96}}, {"eV_higher": 0.42, "net_spin_moment_mu_B": 0, "new_bonds_angstrom": {"N73–H287": 1.03, "Ga108–F286": 2.13, "Ga109–F286": 2.12}, "broken_bonds_angstrom": {"Ga58–N73": 2.62}}, {"eV_higher": 0.47, "net_spin_moment_mu_B": 0, "new_bonds_angstrom": {"Ga108–F286": 2.18, "Ga109–F286": 2.12, "N124–H287": 1.02, "Ga142–H287": 1.93}, "broken_bonds_angstrom": {"N124–Ga142": 2.81}}, {"eV_higher": 0.52, "net_spin_moment_mu_B": 0, "new_bonds_angstrom": {"N92–H287": 1.03, "Ga108–F286": 2.16, "Ga109–F286": 2.15}, "broken_bonds_angstrom": {"N92–Ga107": 2.37}}, {"eV_higher": 0.57, "net_spin_moment_mu_B": 0, "new_bonds_angstrom": {"N96–H287": 1.03, "Ga108–F286": 2.2, "Ga118–F286": 2.19}, "broken_bonds_angstrom": {"N96–Ga112": 2.44}}, {"eV_higher": 0.63, "net_spin_moment_mu_B": 0, "new_bonds_angstrom": {"N94–H287": 1.02, "Ga108–F286": 2.21, "Ga109–F286": 2.13, "Ga110–H287": 1.9}, "broken_bonds_angstrom": {"N94–Ga110": 2.71}}]}, "charge +2": {"HSE06": [{"eV_higher": 0.15, "net_spin_moment_mu_B": 1, "new_bonds_angstrom": {"Ga78–F286": 2.01, "N103–H287": 1.01, "Ga108–F286": 2.06, "Ga109–F286": 2.2}, "broken_bonds_angstrom": {"Ga88–N103": 2.9}}], "r²SCAN": [{"eV_higher": 0.1, "net_spin_moment_mu_B": 1, "new_bonds_angstrom": {"Ga78–F286": 2.09, "N103–H287": 1.03, "Ga108–F286": 2.06, "Ga109–F286": 2.13, "Ga118–H287": 1.87}, "broken_bonds_angstrom": {"N103–Ga118": 2.7}}, {"eV_higher": 0.14, "net_spin_moment_mu_B": 1, "new_bonds_angstrom": {"Ga78–F286": 2.01, "N103–H287": 1.01, "Ga108–F286": 2.06, "Ga109–F286": 2.18}, "broken_bonds_angstrom": {"Ga88–N103": 2.88}}, {"eV_higher": 0.28, "net_spin_moment_mu_B": 1, "new_bonds_angstrom": {"Ga78–F286": 2.1, "N103–H287": 1.04, "Ga108–F286": 2.09, "Ga109–F286": 2.06}}]}, "charge +1": {"r²SCAN": [{"eV_higher": 0.04, "net_spin_moment_mu_B": 0, "new_bonds_angstrom": {"Ga78–H287": 1.67, "Ga108–H287": 1.7, "Ga109–F286": 1.93, "Ga118–F286": 1.92}}, {"eV_higher": 0.09, "net_spin_moment_mu_B": 0, "new_bonds_angstrom": {"Ga78–F286": 1.95, "Ga108–H287": 1.72, "Ga109–H287": 1.66, "Ga118–F286": 1.95}}, {"eV_higher": 1.06, "net_spin_moment_mu_B": 0, "new_bonds_angstrom": {"Ga78–F286": 1.99, "N97–H287": 1.01, "Ga108–F286": 2.01, "Ga109–Ga118": 2.43, "Ga109–F286": 2.2}, "broken_bonds_angstrom": {"N97–Ga109": 3.08}}, {"eV_higher": 1.18, "net_spin_moment_mu_B": 0, "new_bonds_angstrom": {"Ga78–F286": 1.97, "N103–H287": 1.01, "Ga108–F286": 1.99, "Ga109–Ga118": 2.44}, "broken_bonds_angstrom": {"N103–Ga118": 3.07}}, {"eV_higher": 1.9, "net_spin_moment_mu_B": 0, "new_bonds_angstrom": {"Ga78–F286": 1.9, "N103–H287": 1.02, "Ga108–F286": 1.97, "Ga109–Ga118": 2.7}, "broken_bonds_angstrom": {"Ga88–N103": 2.8}}, {"eV_higher": 2.02, "net_spin_moment_mu_B": 0, "new_bonds_angstrom": {"Ga78–F286": 1.92, "Ga108–F286": 1.95, "Ga109–Ga118": 2.81, "N122–H287": 1.01, "Ga140–H287": 1.93}, "broken_bonds_angstrom": {"N122–Ga140": 2.8}}, {"eV_higher": 2.2, "net_spin_moment_mu_B": 0, "new_bonds_angstrom": {"Ga48–H287": 1.92, "N63–H287": 1.02, "Ga78–F286": 1.88, "Ga108–F286": 1.96, "Ga109–Ga118": 2.8}, "broken_bonds_angstrom": {"Ga48–N63": 2.47}}, {"eV_higher": 2.27, "net_spin_moment_mu_B": 0, "new_bonds_angstrom": {"Ga78–F286": 1.97, "N96–H287": 1.03, "Ga108–F286": 1.91, "Ga109–Ga118": 2.8, "Ga112–H287": 1.89}}, {"eV_higher": 2.39, "net_spin_moment_mu_B": 0, "new_bonds_angstrom": {"N64–H287": 1.04, "Ga78–F286": 1.91, "Ga108–F286": 1.97, "Ga109–Ga118": 2.83}}]}}, "charges_tried_and_not_held_with_the_passivant": {"HSE06": {"0": "an electron lay in the stack's own empty states, wholly or in part"}}, "run_times": ["r²SCAN relaxation in our DFT code, 30 runs (285 to 286 atoms): 75 to 786 s each on 16 vCPUs (AMD EPYC, AMD EPYC 9755, AMD EPYC 9R45, Intel Xeon, Intel Xeon 6975P-C).", "search of the defect's forms with the learned potential PET-MAD, 6 runs (285 to 286 atoms): 183 to 578 s each on 16 vCPUs (AMD EPYC, Intel Xeon).", "r²SCAN single point with a search for lower states in our DFT code, 4 runs (285 to 286 atoms): 141 to 457 s each on 16 vCPUs (AMD EPYC, AMD EPYC 9755, Intel Xeon).", "r²SCAN rough single points on the proposed forms in our DFT code, 19 runs (285 to 286 atoms): 98 to 297 s each on 16 vCPUs (AMD EPYC, AMD EPYC 9755, Intel Xeon, Intel Xeon 6975P-C).", "r²SCAN relaxation in our DFT code, 47 runs (285 to 286 atoms): 11 to 30 s each on one H100.", "relaxations with a learned potential, and not DFT, 19 runs (285 to 286 atoms): 4 to 18 s each on one shared H100.", "r²SCAN single point with a search for lower states in our DFT code, 8 runs (285 to 286 atoms): 13 to 24 s each on one H100.", "HSE06 relaxation in our DFT code, 4 runs (285 to 286 atoms): 310 to 690 s each on 16 vCPUs (AMD EPYC, Intel Xeon).", "HSE06 single point with a search for lower states in our DFT code, 4 runs (285 to 286 atoms): 611 to 1,440 s each on 32 vCPUs (AMD EPYC, Intel Xeon).", "HSE06 relaxation in our DFT code, 9 runs (285 to 286 atoms): 16 to 49 s each on one H100.", "HSE06 single point with a search for lower states in our DFT code, 6 runs (285 to 286 atoms): 39 to 63 s each on one H100.", "HISS single point with a search for lower states in our DFT code, 6 runs (285 to 286 atoms): 56 to 79 s each on one H100.", "HISS single point with a search for lower states in our DFT code (285 atoms): 607 s on 32 vCPUs (AMD EPYC).", "TASK single point with a search for lower states in our DFT code, 6 runs (285 to 286 atoms): 14 to 29 s each on one H100.", "TASK single point with a search for lower states in our DFT code (285 atoms): 132 s on 16 vCPUs (AMD EPYC).", "r²SCAN displacements of hydrogen in our DFT code (286 atoms): 377 s on 16 vCPUs (AMD EPYC 9755).", "HSE06 relaxation in our DFT code (286 atoms): 382 s on 32 vCPUs (AMD EPYC)."]}